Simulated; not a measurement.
{"formula": "K2PdF4", "space_group": "C2/m", "property": "Seebeck coefficient against doping and temperature", "of": {"carriers": "electrons"}, "method": {"name": "Boltzmann equation at a constant relaxation time, on r²SCAN's bands with spin–orbit coupling", "program": "The DFT code and BoltzTraP2 26.3.1", "known_error": "In our only tests with gaps over 1 eV in r²SCAN, on three oxides and TiCoSb, whose gaps reach 2.2 eV, it fell short of all 14 measured coefficients, typically by a third."}, "notes": ["BoltzTraP2 interpolated the bands from 158 k-points that symmetry leaves distinct, and misses further points near the edges by about 1 meV.", "Each mass is that of one parabolic band with as many electrons and the same conductivity or Seebeck coefficient.", "While one sign of carrier conducts, the coefficient depends on how the relaxation time changes with energy, and not on its length. The second set of values has scattering in proportion to the density of states, which in doped crystals missed measurements by more, nearly always falling short, and sometimes had the wrong sign.", "Doping only moves the Fermi level in the static crystal's bands, which is crude at 10²¹ per cm³. Phonon drag and polarons are left out, and whether the crystal can be so doped or so heated isn't calculated.", "The remaining notes are on the crystal's structure and ground state.", "In our tests on compounds of Rh, Ir, Pd, Pt or Au with oxygen or a halogen, the gap in r²SCAN was typically 30 to 50% narrower than HSE06's, which may itself be too wide."], "caution": "Some of these results are doubtful; see the notes after them.", "structure": {"cell": {"a": 9.47, "b": 5.909, "c": 4.292, "beta": 91.38}, "sites": [["K", "4i", 0.3484, 0, 0.2787], ["Pd", "2a", 0, 0, 0], ["F", "8j", 0.1078, 0.2394, 0.2209]], "relaxed_in": "r²SCAN", "starting_structure": "a calculated one from the Materials Project"}, "values": {"net_doping_per_cm3": [1e+18, 1e+19, 1e+20, 1e+21], "seebeck_coefficient_microvolt_per_K": {"300 K": [-786, -588, -389, -192], "600 K": [-822, -623, -424, -223], "900 K": [-830, -632, -433, -231]}, "seebeck_coefficient_with_scattering_by_density_of_states_microvolt_per_K": {"300 K": [-767, -568, -370, -177], "600 K": [-816, -617, -419, -219], "900 K": [-828, -630, -431, -229]}, "seebeck_coefficient_by_axis_microvolt_per_K": {"best conducting": {"300 K": [-790, -592, -394, -196], "600 K": [-824, -626, -427, -225], "900 K": [-832, -633, -434, -232]}, "second": {"300 K": [-746, -547, -348, -143], "600 K": [-783, -585, -386, -185], "900 K": [-807, -608, -410, -209]}, "third": {"300 K": [-773, -574, -377, -190], "600 K": [-840, -642, -443, -243], "900 K": [-845, -646, -447, -243]}}, "conductivity_over_relaxation_time_1e18_per_ohm_m_s": {"300 K": [0.0041, 0.041, 0.41, 3.9], "600 K": [0.003, 0.03, 0.3, 2.8], "900 K": [0.0022, 0.022, 0.22, 2.1]}, "conductivity_over_relaxation_time_by_axis_1e18_per_ohm_m_s": {"best conducting": {"300 K": [0.011, 0.11, 1.1, 11], "600 K": [0.0083, 0.083, 0.83, 7.9], "900 K": [0.0063, 0.063, 0.63, 6.0]}, "second": {"300 K": [0.0011, 0.011, 0.1, 0.9], "600 K": [0.00055, 0.0055, 0.054, 0.48], "900 K": [0.00036, 0.0036, 0.035, 0.32]}, "third": {"300 K": [0.00012, 0.0012, 0.012, 0.1], "600 K": [9.1e-05, 0.00091, 0.0091, 0.087], "900 K": [7.5e-05, 0.00075, 0.0074, 0.071]}}, "fermi_level_above_the_conduction_band_bottom_eV": {"300 K": [-0.19, -0.13, -0.07, 0.0], "600 K": [-0.41, -0.29, -0.18, -0.05], "900 K": [-0.65, -0.48, -0.3, -0.11]}, "conductivity_mass_in_electron_masses": {"300 K": [6.9, 6.9, 6.9, 7.3], "600 K": [9.5, 9.5, 9.5, 10], "900 K": [13, 13, 13, 13]}, "seebeck_mass_in_electron_masses": {"300 K": [9.7, 9.6, 9.6, 8.9], "600 K": [6.3, 6.3, 6.3, 5.8], "900 K": [4.5, 4.5, 4.5, 4.2]}, "highest_power_factor_over_relaxation_time_1e10_W_per_m_K2_s": {"300 K": 14, "600 K": 14, "900 K": 11}, "doping_at_that_power_factor_per_cm3": {"300 K": 1e+21, "600 K": 1e+21, "900 K": 1e+21}, "seebeck_coefficient_at_that_power_factor_microvolt_per_K": {"300 K": -192, "600 K": -223, "900 K": -231}, "gap_of_these_bands_eV": 2.38}, "ground_state": {"method": "r²SCAN", "program": "dft", "energy_above_hull_meV_per_atom": 0, "magnetic_order": "none"}, "notes_on_the_results": {"notes": ["The electrons are so heavy that they may hop rather than move in bands, which the calculation assumes.", "The bands have a gap of 2.38 eV, against a gap of 2.50 eV without spin–orbit coupling.", "Within 0.3 eV of their bottom, the conduction bands have minima at the zone-boundary point k = (0.5, 0.5, 0) (one valley). Here k is in the reciprocal axes of the conventional cell. Valleys with a barrier of under 15 meV between them count as one.", "The values without an axis are for grains of all orientations side by side. In so low a symmetry the axes are the conductivity's principal ones, which are found anew at each doping and temperature. It can conduct under 5% as well along the third as it does at best, so the coefficient there is of little use.", "The highest power factor is sought among the dopings of 10¹⁷ to 10²¹ per cm³ that give the coefficient the carriers' own sign, and leave the Fermi level within 0.5 eV of the gap. At 300, 600 and 900 K it is still rising at one of those limits."]}, "run_times": {"this_property": ["r²SCAN+SOC single point with band energies, 2 runs (7 atoms, 80 k-points): 10 s (bands at 95 k-points) and 10 s (bands at 103 k-points) on 16 vCPUs (AMD EPYC).", "BoltzTraP2, band interpolation and Boltzmann transport (7 atoms, 5 bands, 158 irreducible k-points): 4 s on 4 vCPUs (AMD EPYC).", "BoltzTraP2, band interpolation and search for valleys (7 atoms, 5 bands, 158 irreducible k-points): 2 s on 4 vCPUs (AMD EPYC).", "Together these used 5.7 vCPU-minutes."]}}